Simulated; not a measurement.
{"property": "adsorption energy", "adsorbate": "SiF2", "adsorbate_name": "silicon difluoride", "adsorbate_formula": "F2Si", "surface": "TiN(111), with a full layer of NH in the places of the next N", "definition": "The energy of the slab with one adsorbate, less those of the relaxed clean slab and the free adsorbate, so that a negative one means binding. It has no zero-point, thermal or spin–orbit term.", "method": "Plane-wave PAW DFT, with a dipole correction and Gaussian smearing of 0.2 eV, extrapolated to none. r²SCAN+rVV10 relaxed the slabs at a cutoff of 570 eV with a shifted 2×2 mesh, and their energies are single points with a shifted 3×3 mesh. rev-vdW-DF2 and vdW-DF2 each relaxed the lowest structure and its references again, with no search of its own (so a looser form may be lower in it) and with the slab scaled to its own lattice, at 510 eV (570 for vdW-DF2). The free adsorbate is in a box, at Γ with 0.01 eV of smearing. The DFT code's cutoffs are the middle of a smooth edge, and its single points have its search for lower electronic states. The slab's runs have no spin.", "slab": "The slab was cut from the bulk crystal, with 7 atomic layers, of which 4 are Ti. The lowest 3 are held at the bulk's places. A held layer of O covers its back. Its cell has 48 Ti, 48 N, 12 H and 12 O, and one adsorbate on one side, which is 1.08 per nm².", "search": "The learned potential PET-MAD with D3 and another learned potential proposed poses from 208 starts and 24 further moves. DFT took a few steps in 6 trials, and went on to relax 2. The search was for the whole molecule, and didn't look for its reactions, whose products may lie much lower. Starts were put in contact, so a barrier may lie between the gas and a structure here.", "known_errors": "This sort of face wasn't checked against measurements. On others r²SCAN+rVV10 mostly bound small adsorbates too strongly, with mean errors of 23% for atoms, radicals and CO on bare metals, 31% for other molecules there and 41% on bare conducting compounds. Against the RPA on its own structures, on Cu, Ru, Mo and TiN, r²SCAN+rVV10 bound molecules more strongly by 0.42 eV on average (44%, in 38 cases), and atoms and radicals by 0.45 eV (12%, in 17). rev-vdW-DF2 did so by 21% and 13%. In 70 random cases, two searches that were at least as thorough as this one differed by over 0.05 eV in five (by up to 1.2 eV, or about 50%), and in a sixth only one of them found a minimum with the molecule whole. So a lower structure is missed in a few per cent or more. In 25 cases, 1.3 to 2 times the area moved the energy by 0.02 eV on average (1%), and 0.19 at most. On ten metallic faces two more held layers moved CO's and O's energies by 0.06 eV on average (2%), and by 0.13 at most.", "notes": ["The full, ordered layer is an idealised ending."], "adsorption_energy_eV": {"r²SCAN+rVV10": -2.64, "rev-vdW-DF2": -2.28, "vdW-DF2": -1.37}, "agreement": "The 3 functionals agree on the sign. They span 1.27 eV, or 48% of r²SCAN+rVV10's value.", "in_r²SCAN+rVV10": {"geometry": {"about": "A bond here is a distance within 0.4 Å of the sum of two covalent radii, or 0.3 Å with H.", "binding": "Its Si is bonded to 2 N of the surface. It accepts 2 hydrogen bonds.", "bonds_to_the_surface": {"adsorbate Si (which had bonds to 2 F) to surface N (which had bonds to 1 H and 3 Ti)": {"ang": [1.71, 1.71], "bond_index_ICOBI": [0.85, 0.85]}}, "hydrogen_bonds_ang": [{"surface N–H···F": 2.04}, {"surface N–H···F": 2.12}], "height_of_its_lowest_Si_over_the_outermost_N_ang": 1.3, "its_most_changed_bonds_free_and_adsorbed_ang": {"Si–F": [[1.599, 1.603], [1.599, 1.599]]}, "angles_free_and_adsorbed_deg": {"at its bonded Si": [[100.6], [97.7]]}, "largest_move_in_the_slab_but_for_H_ang": {"N": 0.35}, "shortest_distance_to_its_periodic_images_ang": 7.94}, "parts_of_the_energy_eV": {"straining_the_slab": 3.1, "straining_the_adsorbate": 0.01, "joining_the_two_in_those_shapes": -5.75}, "rVV10's_term_within_the_whole_eV": -0.25, "bader_charges_e": {"net_on_the_adsorbate's_atoms": 1.52, "at_its_closest_bonds_before_and_after": {"adsorbate Si (which had bonds to 2 F)": [1.75, 3.28], "surface N (which had bonds to 1 H and 3 Ti)": [-1.45, -1.84]}}, "dipole_of_the_free_adsorbate_debye": 0.97, "work_function_clean_and_covered_eV": [2.49, 3.14], "vibrations": {"about": "Harmonic and unscaled. The slab is fixed but for atoms bonded to the adsorbate (unless 6.5 or more times as heavy as their partner), so some modes are partly the slab's. The zero-point change is with all of it fixed. The adsorbed list has only modes with over 12% of their kinetic energy on the adsorbate, so it may lack the Si–N stretching against the surface, in which mostly the slab's lighter atom moves. Modes against the surface are rough, and those under 100 cm⁻¹ aren't listed.", "free_per_cm": [864, 845, 340], "adsorbed_per_cm": [913, 855, 765, 745, 468, 466, 390, 240, 210, 127, 123, 118], "change_of_zero_point_energy_on_adsorption_eV": 0.11}, "other_relaxed_structures": [{"binding": "Its Si is bonded to 3 N of the surface, in a hollow with no atom of the next layer beneath it. It accepts 1 hydrogen bond.", "closest_bonds": ["adsorbate Si (which had bonds to 2 F) to surface N (which had bonds to 1 H and 3 Ti), 1.77 Å", "adsorbate Si (which had bonds to 2 F) to surface N (which had bonds to 1 H and 3 Ti), 1.77 Å"], "energy_from_the_same_zero_eV": -2.49}], "structure": {"about": "In Å, from the slab's nearest atom, with z along the outward normal.", "cell_ang": [[10.347, 0.0, 0.0], [-5.174, 8.961, 0.0], [0.0, 0.0, 27.0]], "adsorbate": ["Si -1.13 0.73 1.05", "F -0.53 1.76 2.12", "F -1.74 -0.33 2.09"], "nearest_atoms_of_the_slab": ["N 0.00 0.00 0.00", "N -2.33 1.34 0.00", "H 0.18 3.01 0.68", "H -2.53 -1.70 0.68", "H -3.17 1.58 0.53", "H 0.63 -0.61 0.53", "N 0.11 2.88 -0.32", "Ti -1.68 -0.22 -1.48", "N -2.51 -1.66 -0.33", "Ti 0.97 1.39 -1.39", "Ti -1.61 2.88 -1.39", "H 2.64 1.36 0.72", "H -2.47 4.32 0.72", "H 0.08 -3.17 0.72", "H -5.11 -0.17 0.72", "N -0.78 1.34 -2.59"]}}, "as_the_other_functionals_relaxed_it": {"rev-vdW-DF2": {"lattice_longer_by_percent": 0.1, "bond_from_its_Si_to_N_ang": 1.72}, "vdW-DF2": {"lattice_longer_by_percent": 2.5, "bond_from_its_Si_to_N_ang": 1.72}}, "orbital_levels_from_the_vacuum_eV": {"about": "An empty level within 1.2 eV of the vacuum is left out.", "r²SCAN+rVV10": {"free_adsorbate": {"highest_filled": -7.35, "lowest_empty": -2.88}}}, "runs_below": "They are those on the slab with its adsorbate, and any that ran out of memory. The references' had like inputs, and are left out with their warnings. The first steps were stopped after six on purpose, which the DFT code can call a failure.", "run_times": ["relaxations with a learned potential, and not DFT (123 atoms): 25 s on one shared H100.", "search for poses with the learned potential PET-MAD-S 1.6.0 and D3 (123 atoms): 940 s on 16 vCPUs (AMD EPYC).", "r²SCAN+rVV10 first steps from several poses in the DFT code, 2 runs (123 atoms): 1,643 to 2,586 s each on 8 vCPUs (Intel Xeon).", "r²SCAN+rVV10 forces at displaced structures, for vibrations, in the DFT code (123 atoms): 1,776 s on 8 vCPUs (AMD EPYC).", "r²SCAN+rVV10 single point, 2 runs (123 atoms): 531 to 958 s each on 8 vCPUs (AMD EPYC).", "rev-vdW-DF2 relaxation (123 atoms): 283 s on 8 vCPUs (Intel Xeon).", "rev-vdW-DF2 single point (123 atoms): 209 s on 8 vCPUs (Intel Xeon).", "vdW-DF2 relaxation (123 atoms): 227 s on 8 vCPUs (Intel Xeon).", "vdW-DF2 single point (123 atoms): 286 s on 8 vCPUs (Intel Xeon)."]}